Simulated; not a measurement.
{"reaction": "InBr3(NH3) → InBr3 + NH3", "what": "Loss of NH3 from amminetribromoindium as a neutral molecule, in the gas", "ligands": {"NH3": "ammine"}, "about": "Each species is calculated as one uncharged molecule in vacuum, in its lowest form found, whatever its form in a real solid, liquid or vapour. Molecules are chosen to fill series, and some have never been made.", "series": ["Loss of NH3 from MBr3(NH3) as a neutral molecule, in the gas", "Loss of L from InBr3L as a neutral molecule, in the gas", "Loss of NH3 from In(NH3)Z3 as a neutral molecule, in the gas"], "method": {"program": "The DFT code, in Gaussian basis sets, with all electrons and scalar relativity (X2C).", "structures": "Shapes, conformers and spins were searched with the learned potential OrbMol-v2. The lowest few of each spin were then relaxed in PBE0-D3(BJ), which also gave the harmonic vibrations. That used x2c-TZVPPall on C and H, and the energies' basis on other atoms.", "energies": "Single points on those structures, each with a search for lower electronic states, in x2c-TZVPPall (quadruple zeta from K on) with added diffuse functions, and with no counterpoise correction. Open shells are unrestricted, and so is a singlet where that lowers it. Each species has the spin that is lowest in ωB97M-V, which is the main method. ωB97M(2) is a double hybrid.", "CCSD(T)": "On restricted Hartree–Fock orbitals, in x2c-TZVPPall, plus MP2's change on going to x2c-QZVPPall with added diffuse functions. Hf to Hg instead have cc-pwCVTZ-PP and cc-pwCVQZ-PP, with core potentials. The valence is correlated, with any shells just under it, and the rest is frozen. It isn't extrapolated to a complete basis.", "thermal_terms": "An ideal gas at 1 bar, of rigid rotors with PBE0-D3(BJ)'s unscaled harmonic vibrations. The entropy of modes under about 100 cm⁻¹ is damped by Grimme's formula. Only one conformer counts, so entropies and free energies of floppy molecules are rough. All the methods share these terms, and the spin–orbit shift.", "charges_and_bond_orders": "Intrinsic charges and spin populations come from the DFT code's own form of intrinsic atomic orbitals, and bond orders are Wiberg–Mayer indices in similar orbitals.", "spin_orbit_coupling": "Its shift is that of self-consistent two-component PBE0, in a triple-zeta basis with spin–orbit core potentials on heavy atoms. A light degenerate radical has its first-order lowering instead, and a free F, Cl or Br atom has its hydride's shift plus that lowering (an atom's from the DFT code's built-in PBE atom)."}, "check_against_measurements": "On 25 measured binding enthalpies of neutral ligands (mostly CO on transition metals, and amines and ethers on group 13), ωB97M-V is off by a mean of 13 kJ/mol (12%), and misses the marks that were set beforehand. Its changes between like molecules are 52% off, and 23 of the 27 clear ones have the right sign. The other methods' mean errors are PBE0-D3(BJ) 14% (a miss), r²SCAN-D4 17% (a miss), ωB97M(2) 27% (a miss), CCSD(T) 9.9% on 18. CCSD(T)'s leaves out 2 cases with a free Cu atom or opposed spins, withheld by a rule made after this check showed that such values can be far off.", "check_of_the_search": "Of 139 random reactions that were searched again, with 2.5 times the effort and other random starts, 0 of 263 species and 2 of 32 saddles came out over 4 kJ/mol lower. The largest fall in a barrier was 41 kJ/mol (13%). The reaction enthalpies moved by a mean of 0.1 kJ/mol (0.04%). That leaves out 1 whose repeat hadn't ended.", "products_less_reactants": {"enthalpy_at_298_K_kJ_per_mol": {"ωB97M-V": 112.4, "PBE0-D3(BJ)": 110.7, "r²SCAN-D4": 112.3, "ωB97M(2)": 114.0, "CCSD(T)": 111.9}, "agreement": "The 5 values agree on its sign. They span 3 kJ/mol, or 3% of ωB97M-V's.", "its_parts_kJ_per_mol": {"ωB97M-V electronic energy": 121.8, "spin–orbit shift": -0.6, "PBE0-D3(BJ) zero-point energy": -10.6, "heating to 298 K": 1.8}, "PBE0-D3(BJ)_entropy_at_298_K_J_per_mol_K": 132, "ωB97M-V_Gibbs_energy_at_1_bar_kJ_per_mol": {"298 K": 73, "500 K": 44, "700 K": 16}, "D3(BJ)_dispersion's_part_of_PBE0's_value_kJ_per_mol": 9.5}, "the_broken_bond_in_PBE0-D3(BJ)": {"ligand": "NH3", "distances_Å": {"In–N": 2.295}, "bond_order": 0.38, "relaxed_force_constant_N_per_m": 95, "ligand's_intrinsic_charge_e": 0.24, "ligand's_Bader_charge_e": 0.14, "electronic_energy_to_part_the_unrelaxed_fragments_kJ_per_mol": 132, "their_relaxation_afterwards_kJ_per_mol": {"the rest": -12, "the ligand": 0}}, "ceilings_on_the_rate": {"method": "A rough ceiling, as no path was searched: the equilibrium constant, times the rate at which the two products would rejoin if every collision of hard spheres 5 Å across did so, and at most kT/h. A barrier to rejoining, a change of spin or the need to line up makes the real rate lower, perhaps by powers of ten. It's the forward rate alone, in the high-pressure limit, so a small molecule at a reactor's pressure can be far slower, and a surface far faster. The rates aren't checked against measurements, and an error of 10 kJ/mol changes one 8-fold at 300 °C. The methods share their entropies, whose error can be tenfold too, and isn't in the spread.", "200 °C": {"log10_of_the_rate_per_s": {"ωB97M-V": 4.6, "PBE0-D3(BJ)": 4.8, "r²SCAN-D4": 4.7, "ωB97M(2)": 4.5, "CCSD(T)": 4.7}, "spread_across_methods_in_powers_of_ten": 0.4, "in_ωB97M-V": {"set_by": "the products' parting", "ΔH_kJ_per_mol": 111, "log10_of_the_prefactor_of_exp(−ΔH/RT)_per_s": 16.9}}, "300 °C": {"log10_of_the_rate_per_s": {"ωB97M-V": 6.8, "PBE0-D3(BJ)": 7.0, "r²SCAN-D4": 6.8, "ωB97M(2)": 6.7, "CCSD(T)": 6.9}, "spread_across_methods_in_powers_of_ten": 0.3, "in_ωB97M-V": {"set_by": "the products' parting", "ΔH_kJ_per_mol": 110, "log10_of_the_prefactor_of_exp(−ΔH/RT)_per_s": 16.8}}, "400 °C": {"log10_of_the_rate_per_s": {"ωB97M-V": 8.3, "PBE0-D3(BJ)": 8.5, "r²SCAN-D4": 8.3, "ωB97M(2)": 8.2, "CCSD(T)": 8.4}, "spread_across_methods_in_powers_of_ten": 0.3, "in_ωB97M-V": {"set_by": "the products' parting", "ΔH_kJ_per_mol": 108, "log10_of_the_prefactor_of_exp(−ΔH/RT)_per_s": 16.7}}}, "species": [{"species": "InBr3(NH3)", "name": "amminetribromoindium", "formula": "H3Br3InN", "spin": "singlet", "starts_relaxed": {"by the learned potential": 32, "by DFT, until clearly higher": 4}, "in_PBE0-D3(BJ)": {"bonds_to_the_centre": [{"ligand": "Br", "count": 3, "distances_Å": {"In–Br": 2.472}, "bond_order": 0.89, "relaxed_force_constant_N_per_m": 167, "ligand's_intrinsic_charge_e": -0.35}, {"ligand": "NH3", "count": 1, "distances_Å": {"In–N": 2.295}, "bond_order": 0.38, "relaxed_force_constant_N_per_m": 95, "ligand's_intrinsic_charge_e": 0.24}], "angles_degrees": {"Br–In–Br": [118], "Br–In–N": [98]}, "centre's_charge_e": {"intrinsic": 0.8, "Bader": 1.5}, "dipole_moment_D": 5.58, "highest_filled_level_eV": -8.1, "orbital_gap_eV": 6.11, "zero_point_energy_kJ_per_mol": 107.1, "entropy_at_298_K_J_per_mol_K": 425, "strongest_harmonic_infrared_bands_[cm⁻¹,km/mol]": [[265, 85], [595, 75], [1198, 206], [1650, 34], [3614, 88]], "atoms_Å": "In 0.000 0.000 0.000; Br -1.790 -1.511 0.789; Br -0.659 2.024 -1.257; Br 2.117 0.060 1.276; N 0.726 -1.261 -1.774; H 0.613 -0.748 -2.642; H 1.706 -1.494 -1.661; H 0.194 -2.122 -1.836"}}, {"species": "InBr3", "name": "indium tribromide", "formula": "Br3In", "spin": "singlet", "starts_relaxed": {"by the learned potential": 16, "by DFT, until clearly higher": 3}, "in_PBE0-D3(BJ)": {"bonds_to_the_centre": [{"ligand": "Br", "count": 3, "distances_Å": {"In–Br": 2.436}, "bond_order": 0.98, "relaxed_force_constant_N_per_m": 194, "ligand's_intrinsic_charge_e": -0.27}], "angles_degrees": {"Br–In–Br": [120]}, "centre's_charge_e": {"intrinsic": 0.81, "Bader": 1.43}, "dipole_moment_D": 0.01, "highest_filled_level_eV": -8.71, "orbital_gap_eV": 5.73, "zero_point_energy_kJ_per_mol": 5.9, "entropy_at_298_K_J_per_mol_K": 365, "strongest_harmonic_infrared_bands_[cm⁻¹,km/mol]": [[285, 93]], "atoms_Å": "In 0.000 0.000 0.000; Br 0.646 -1.495 -1.812; Br -0.033 2.409 -0.359; Br -0.618 -0.919 2.170"}}, {"species": "NH3", "name": "ammonia", "formula": "H3N", "smiles": "N", "spin": "singlet"}], "run_times": ["search over shapes, conformers and spins, with the learned potential OrbMol-v2, 3 runs (4 to 8 atoms): 11 to 72 s each on 4 vCPUs (AMD EPYC).", "PBE0-D3(BJ) relaxations and vibrations, in the DFT code (8 atoms): 661 s on 8 vCPUs (AMD EPYC).", "single points in four functionals, with PBE0's charges and bond orders, in the DFT code (8 atoms): 87 s on 8 vCPUs (AMD EPYC).", "PBE0-D3(BJ) relaxations and vibrations, in the DFT code, 2 runs (4 atoms): 7 to 284 s each on 4 vCPUs (AMD EPYC).", "single points in four functionals, with PBE0's charges and bond orders, in the DFT code, 2 runs (4 atoms): 15 to 57 s each on 4 vCPUs (AMD EPYC).", "PBE0 single points without and with spin–orbit coupling, in the DFT code, 3 runs (4 to 8 atoms): 3 to 17 s each on 4 vCPUs (AMD EPYC).", "CCSD(T) in a triple-zeta basis, and MP2 in a quadruple-zeta one, in the DFT code, 2 runs (4 to 8 atoms): 29 to 120 s each on 16 vCPUs (AMD EPYC).", "CCSD(T) in a triple-zeta basis, and MP2 in a quadruple-zeta one, in the DFT code (4 atoms): 3 s on 4 vCPUs (AMD EPYC).", "PBE0-D3(BJ) single points of the two unrelaxed fragments, in the DFT code (4 atoms): 17 s on 4 vCPUs (AMD EPYC)."]}